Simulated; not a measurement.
{"subject": "A step of wet etching: the Ge–O bond of Ge(OH)₃–OSiH₃, attacked in water by OH⁻, with no further water molecules", "context": "The cluster is a free molecule that stands for one site of SiGe's oxide, with no lattice to hold it. The etchant is met in TMAH, KOH and ammonia baths. Clusters and etchants are crossed systematically, so this needn't be a workable etch, and one step's rate isn't a film's etch rate.", "cluster_smiles": "[OH][Ge:1]([OH])([OH])[O:2][SiH3]", "etchant_smiles": "[OH-:3]", "numbered_atoms": "1 is the centre, 2 leaves it, and 3 or an atom like it attacks. Protons on N, O, S and halogens are free to move, so the names are of the starting forms.", "total_charge": -1, "method": {"search": "A learned potential (OrbMol-v2), with a correction for the solvent that we fitted to DFT, searched at random for the complexes, intermediates and saddles, with protons passing directly or by way of the other molecules. It kept only paths on which the named etchant breaks the named bond, though a water may bind the centre too, and which leave the cluster's other bonds whole. So an attack by another of the molecules, on another bond or on a capping group may be faster. Most of that search ran on a quicker network that we taught to copy the potential, which then refined the lowest. All structures are closed shells, so no path by way of radicals, or of the solid's own electrons and holes, was searched.", "structures_and_vibrations": "B3LYP-D4 in PySCF, in a C-PCM continuum of water with SMD's radii (but at least 2 Å for metals), then converged the lowest candidates, followed each saddle downhill to both its ends by relaxations in short steps, and gave the vibrations, by differences of its forces. Its basis is def2-SVP on H to F, and def2-TZVP on heavier atoms without the main groups' f functions, with diffuse functions on N, chalcogens and halogens. Every structure, vibration and energy here is from DFT or beyond. ", "energies": "Final energies are single points by PySCF, in the def2-TZVPD basis with density fitting, in SMD's continuum of water at 25 °C, with SMD18's radii for Br and I and at least 2 Å for each metal. Elements past Kr have def2's scalar-relativistic core potentials, and there is no other relativity, no spin–orbit coupling and no counterpoise correction. The second continuum is C-PCM, with 1.2 times the van der Waals radii (1.32 Å for H, and at least 2.4 Å for metals) and no surface tensions. The values in a vacuum are on the same structures. There most ions with two or more negative charges don't bind their last electrons, which only the basis holds in. CCSD(T) is a composite estimate of its basis limit in a vacuum, with ωB97M-V's solvation energy added: Hartree–Fock in quadruple zeta, MP2's correlation extrapolated from triple and quadruple zeta (both by PySCF), and Psi4's DLPNO-CCSD(T) less its local MP2 in triple zeta, with its normal cut-offs, but for a tight one on pairs and looser ones on triples. The bases are jun-cc-pV(n+d)Z for H, B to F and Al to Cl, cc-pwCVnZ for the d block, and aug-cc-pwCVnZ less its highest diffuse shell for the heavier p block, with core potentials from Cu on. The d block's outer cores and the heavier p block's d shells are correlated, and other cores are frozen. On 14 small reactions of ours, the local approximation was 0.014 eV (0.6% of their mean size) from canonical CCSD(T) on average, and at most 0.04 eV (3%), and bound every complex a little too weakly.", "charges_and_bond_orders": "Charges, Wiberg's bond orders (both in intrinsic atomic orbitals) and frontier levels are ωB97M-V's in SMD. Atoms are numbered by their lines in that point's own structure, and angles are in degrees.", "free_energies": "A free energy adds to each method's energy the zero-point and thermal terms of a rigid rotor and harmonic oscillator, with Grimme's free-rotor entropy for soft modes, at 1 mol/L. Each state is the lowest arrangement that was found for it, with no symmetry number or entropy of conformers, so values are for one bond. Changes of conformer and of hydrogen bonds, the moves of protons away from an intermediate's centre or within the reactants' and products' complexes, and a metal's uptake of water are all taken to be fast.", "barriers_and_rates": "The barrier is the largest rise in free energy along the path, from the separate reactants, their complex, or any intermediate that is reached before that rise's top. B3LYP-D4, with estimated thermal terms, judges which minima off the path are so reached. But where such a minimum seemed deep enough to raise the barrier, and its way in lay within about 30 kJ/mol of that top, ωB97M-V at 25 °C settles it for all methods. Every method's barrier is along the path that is lowest by ωB97M-V, which needn't be its own lowest. Rates are Eyring's, with no tunnelling or recrossing. The continuum is that of pure water at 25 °C at every temperature, which is a rough stand-in for a hot or concentrated bath, and its own entropy is counted in the energy. Bringing molecules together costs a gas's entropy here, so a barrier from the separate reactants probably grows too fast with temperature, by roughly 15 kJ/mol in 100 K, and these rates give no reliable activation energy."}, "known_errors": "These calculations missed their check against measurements, in every method. On 31 measured rates of molecules in water, ωB97M-V's barriers are 13 kJ/mol (17%) off on average, which is over a hundredfold in rate. It orders 49 of 53 clearly different pairs of molecules' rates rightly, but its differences are about as far off as the measured ones are large. Against 19 etch rates of Si, Ge and their compounds, each taken as one site's barrier, it's 27 kJ/mol (30%) off, and orders only 16 of 21 clear pairs rightly, so it doesn't predict selectivities. Its 22 activation energies are 30 kJ/mol (51%) too low on average. No molecule tested an oxidation, fluoride's attack on Si, or any bond of Si or Ge but Si–O, and nothing tested HfO₂, ZrO₂, a low-k film or any III–V compound but AlN. The continuum alone hydrates a small ion too weakly, so with few waters the separate reactants lie too high, by tens of kJ/mol where there are none, and the levels above them are too low. The barrier can still be much higher, with so little water to carry a proton or hydrate the group that leaves. Water's own path also runs in such a bath, so a barrier above water's doesn't mean that this etchant slows the step. In our own tests, three new searches in place of the one, with an earlier and less thorough way of following them up, moved 102 barriers by 4 kJ/mol (6%) on average, 13 of them by over 10, and by at most 26. Converging and vibrating the structures again in a triple-zeta basis on every atom moved 21 smaller cases' barriers by 1.2 kJ/mol (1.4%) on average, and by at most 4. The forces leave out the grid's response. Adding it, on a finer grid, moved 34 structures' free energies by 0.3 kJ/mol on average (0.4% of a typical barrier), and by at most 3.", "separate_reactants": {"about": "The zero of every level is the cluster alone at 1 mol/L, and the etchant together with its waters at 1 mol/L, each in the continuum.", "cluster": {"centre": "Ge2", "centre's_charge": 1.8, "centre's_neighbours": [{"atoms": "Ge2–O5", "group": "O(Si), which leaves", "length_ang": 1.762, "bond_order": 0.74, "charge": -0.98, "hydrogen_bonds_accepted": 0}, {"atoms": "Ge2–O1", "group": "OH", "length_ang": 1.772, "bond_order": 0.78, "charge": -0.86, "hydrogen_bonds_accepted": 0, "angle_from_the_leaving_atom": 102}, {"atoms": "Ge2–O3", "group": "OH", "length_ang": 1.771, "bond_order": 0.78, "charge": -0.87, "hydrogen_bonds_accepted": 0, "angle_from_the_leaving_atom": 113}, {"atoms": "Ge2–O4", "group": "OH", "length_ang": 1.771, "bond_order": 0.78, "charge": -0.87, "hydrogen_bonds_accepted": 0, "angle_from_the_leaving_atom": 112}], "highest_filled_eV": -11.138, "lowest_empty_eV": 0.47, "imaginary_modes_counted_as_real_per_cm": ["2i"]}, "etchant_with_its_waters": {"molecules": "OH⁻", "highest_filled_eV": -9.125}}, "mechanism": "associative: the centre takes a new group, and the bond breaks afterwards", "lowest_path_found": [{"point": "the reactants' complex", "molecules": "GeSiH₅O₄⁻ + H₂O", "free_energy_at_25_C_kJ_per_mol": {"ωB97M-V": -52.7, "PBE0-D3(BJ)": -57.0, "r²SCAN-D4": -62.4, "LC-ωPBE-D3(BJ)": -50.5, "CCSD(T)": -57.6, "ωB97M-V in C-PCM": -75.1}, "energy_without_thermal_terms_by_ωB97M-V_kJ_per_mol": -89.8, "centre": "Ge2", "centre's_charge": 1.71, "centre's_neighbours": [{"atoms": "Ge2–O5", "group": "O(Si), which leaves", "length_ang": 1.805, "bond_order": 0.65, "charge": -1.0, "hydrogen_bonds_accepted": 0}, {"atoms": "Ge2–O1", "group": "O", "length_ang": 1.707, "bond_order": 1.08, "charge": -1.09, "hydrogen_bonds_accepted": 1, "angle_from_the_leaving_atom": 113}, {"atoms": "Ge2–O3", "group": "OH", "length_ang": 1.797, "bond_order": 0.72, "charge": -0.89, "hydrogen_bonds_accepted": 0, "angle_from_the_leaving_atom": 105}, {"atoms": "Ge2–O4", "group": "OH", "length_ang": 1.799, "bond_order": 0.71, "charge": -0.9, "hydrogen_bonds_accepted": 0, "angle_from_the_leaving_atom": 105}]}, {"point": "saddle 1", "what": "Between the two ends of its descents, Ge2–O7 forms and H10 moves from O7 to O4.", "unstable_mode_per_cm": "126i", "that_mode_mostly_changes": ["Ge2–O7"], "free_energy_at_25_C_kJ_per_mol": {"ωB97M-V": -10.7, "PBE0-D3(BJ)": -12.3, "r²SCAN-D4": -19.9, "LC-ωPBE-D3(BJ)": -5.8, "CCSD(T)": -7.5, "ωB97M-V in C-PCM": -42.3}, "energy_without_thermal_terms_by_ωB97M-V_kJ_per_mol": -50.2, "centre": "Ge2", "centre's_charge": 1.75, "centre's_neighbours": [{"atoms": "Ge2–O5", "group": "O(Si), which leaves", "length_ang": 1.774, "bond_order": 0.72, "charge": -0.98, "hydrogen_bonds_accepted": 0}, {"atoms": "Ge2–O1", "group": "OH", "length_ang": 1.786, "bond_order": 0.74, "charge": -0.88, "hydrogen_bonds_accepted": 0, "angle_from_the_leaving_atom": 102}, {"atoms": "Ge2–O3", "group": "OH", "length_ang": 1.779, "bond_order": 0.77, "charge": -0.91, "hydrogen_bonds_accepted": 0, "angle_from_the_leaving_atom": 106}, {"atoms": "Ge2–O4", "group": "OH", "length_ang": 1.78, "bond_order": 0.76, "charge": -0.91, "hydrogen_bonds_accepted": 0, "angle_from_the_leaving_atom": 106}, {"atoms": "Ge2–O7", "group": "OH", "length_ang": 2.715, "bond_order": 0.11, "charge": -1.09, "hydrogen_bonds_accepted": 2, "angle_from_the_leaving_atom": 166}]}, {"point": "intermediate 1", "what": "an adduct", "molecules": "GeSiH₇O₅⁻", "free_energy_at_25_C_kJ_per_mol": {"ωB97M-V": -77.4, "PBE0-D3(BJ)": -73.3, "r²SCAN-D4": -85.5, "LC-ωPBE-D3(BJ)": -70.5, "CCSD(T)": -67.0, "ωB97M-V in C-PCM": -107.6}, "energy_without_thermal_terms_by_ωB97M-V_kJ_per_mol": -126.7, "centre": "Ge2", "centre's_charge": 1.71, "centre's_neighbours": [{"atoms": "Ge2–O5", "group": "O(Si), which leaves", "length_ang": 1.909, "bond_order": 0.53, "charge": -1.03, "hydrogen_bonds_accepted": 0}, {"atoms": "Ge2–O1", "group": "OH", "length_ang": 1.824, "bond_order": 0.68, "charge": -0.91, "hydrogen_bonds_accepted": 0, "angle_from_the_leaving_atom": 90}, {"atoms": "Ge2–O3", "group": "OH", "length_ang": 1.824, "bond_order": 0.68, "charge": -0.91, "hydrogen_bonds_accepted": 0, "angle_from_the_leaving_atom": 90}, {"atoms": "Ge2–O4", "group": "OH", "length_ang": 1.822, "bond_order": 0.68, "charge": -0.9, "hydrogen_bonds_accepted": 0, "angle_from_the_leaving_atom": 89}, {"atoms": "Ge2–O7", "group": "OH", "length_ang": 1.878, "bond_order": 0.6, "charge": -0.95, "hydrogen_bonds_accepted": 0, "angle_from_the_leaving_atom": 178}], "imaginary_modes_counted_as_real_per_cm": ["32i"]}, {"point": "saddle 2", "what": "Between the two ends of its descents, Ge2–O5 breaks.", "unstable_mode_per_cm": "107i", "that_mode_mostly_changes": ["Ge2–O5"], "free_energy_at_25_C_kJ_per_mol": {"ωB97M-V": -39.0, "PBE0-D3(BJ)": -41.6, "r²SCAN-D4": -49.7, "LC-ωPBE-D3(BJ)": -33.1, "CCSD(T)": -36.6, "ωB97M-V in C-PCM": -72.5}, "energy_without_thermal_terms_by_ωB97M-V_kJ_per_mol": -85.2, "centre": "Ge2", "centre's_charge": 1.75, "centre's_neighbours": [{"atoms": "Ge2–O5", "group": "O(Si), which leaves", "length_ang": 2.638, "bond_order": 0.12, "charge": -1.12, "hydrogen_bonds_accepted": 2}, {"atoms": "Ge2–O1", "group": "OH", "length_ang": 1.783, "bond_order": 0.75, "charge": -0.87, "hydrogen_bonds_accepted": 0, "angle_from_the_leaving_atom": 89}, {"atoms": "Ge2–O3", "group": "OH", "length_ang": 1.787, "bond_order": 0.75, "charge": -0.89, "hydrogen_bonds_accepted": 0, "angle_from_the_leaving_atom": 173}, {"atoms": "Ge2–O4", "group": "OH", "length_ang": 1.785, "bond_order": 0.75, "charge": -0.9, "hydrogen_bonds_accepted": 0, "angle_from_the_leaving_atom": 71}, {"atoms": "Ge2–O7", "group": "OH", "length_ang": 1.785, "bond_order": 0.75, "charge": -0.9, "hydrogen_bonds_accepted": 0, "angle_from_the_leaving_atom": 71}]}, {"point": "the products' complex", "molecules": "GeH₄O₄ + SiH₃O⁻", "free_energy_at_25_C_kJ_per_mol": {"ωB97M-V": -49.1, "PBE0-D3(BJ)": -57.2, "r²SCAN-D4": -64.4, "LC-ωPBE-D3(BJ)": -47.1, "CCSD(T)": -50.5, "ωB97M-V in C-PCM": -78.8}, "energy_without_thermal_terms_by_ωB97M-V_kJ_per_mol": -91.4, "centre": "Ge2", "centre's_charge": 1.77, "centre's_neighbours": [{"atoms": "Ge2–O5", "group": "O(Si), which leaves", "length_ang": 3.253, "bond_order": 0, "charge": -1.1, "hydrogen_bonds_accepted": 2}, {"atoms": "Ge2–O1", "group": "OH", "length_ang": 1.774, "bond_order": 0.79, "charge": -0.92, "hydrogen_bonds_accepted": 0}, {"atoms": "Ge2–O3", "group": "OH", "length_ang": 1.781, "bond_order": 0.76, "charge": -0.88, "hydrogen_bonds_accepted": 0}, {"atoms": "Ge2–O4", "group": "OH", "length_ang": 1.774, "bond_order": 0.79, "charge": -0.92, "hydrogen_bonds_accepted": 0}, {"atoms": "Ge2–O7", "group": "OH", "length_ang": 1.779, "bond_order": 0.77, "charge": -0.88, "hydrogen_bonds_accepted": 0}]}], "barrier": {"at_25_C_kJ_per_mol": {"ωB97M-V": 41.9, "PBE0-D3(BJ)": 44.7, "r²SCAN-D4": 42.5, "LC-ωPBE-D3(BJ)": 44.7, "CCSD(T)": 50.2, "ωB97M-V in C-PCM": 35.2}, "range_over_the_methods_kJ_per_mol": 15.0, "that_range_as_percent_of_ωB97M-V's_barrier": 36, "by_ωB97M-V_it_runs": "from the reactants' complex to saddle 1", "its_parts_by_ωB97M-V_kJ_per_mol": {"energy_in_a_vacuum": 11.2, "the_continuum": 28.4, "zero_point_energy": -1.7, "thermal_enthalpy": -3.5, "minus_T_times_entropy": 7.6}, "the_same_rise_by_the_structures'_B3LYP-D4_kJ_per_mol": 49.5}, "rates": [{"celsius": 25, "barrier_by_ωB97M-V_kJ_per_mol": 41.9, "log10_of_the_rate_per_second_with_1_mol_per_L_of_etchant": {"ωB97M-V": 5.5, "PBE0-D3(BJ)": 5.0, "r²SCAN-D4": 5.3, "LC-ωPBE-D3(BJ)": 5.0, "CCSD(T)": 4.0, "ωB97M-V in C-PCM": 6.6}, "log10_of_the_dilute_rate_constant_from_the_separate_reactants_by_ωB97M-V_L_per_mol_s": "so high that the reactants' meeting would limit it"}, {"celsius": 80, "barrier_by_ωB97M-V_kJ_per_mol": 43.0, "log10_of_the_rate_per_second_with_1_mol_per_L_of_etchant": {"ωB97M-V": 6.5, "PBE0-D3(BJ)": 6.1, "r²SCAN-D4": 6.4, "LC-ωPBE-D3(BJ)": 6.1, "CCSD(T)": 5.3, "ωB97M-V in C-PCM": 7.6}}], "net_reaction": {"about": "That bond's reaction with the neutral reagent, between separate molecules in the continuum with no explicit water, each at 1 mol/L but for water, which is pure. Against eight measured equilibria, ωB97M-V's net reactions are 28 kJ/mol (109%) too favourable for the four in which HF replaces a borate's OH, and 6 (47%) off on average for the rest.", "smiles": "O + [OH][Ge]([OH])([OH])[O][SiH3] >> O[SiH3] + [OH][Ge]([OH])([OH])[OH]", "free_energy_at_25_C_kJ_per_mol": {"ωB97M-V": 0.3, "PBE0-D3(BJ)": 0.3, "r²SCAN-D4": -0.8, "LC-ωPBE-D3(BJ)": 1.9, "CCSD(T)": 1.5, "ωB97M-V in C-PCM": 1.9}, "energy_without_thermal_terms_by_ωB97M-V_kJ_per_mol": 11.6}, "starts_in_the_search": 11215, "series": ["Ge–OSiH₃, with OH or F on the centre, in which what changes is the number of F groups on the centre", "Ge(OH)₃–OSiH₃ with each etchant"], "structures_ang": {"the separate cluster": ["O 1.865 -1.162 -1.121", "Ge 0.266 -0.451 -0.840", "O -0.191 0.815 -1.991", "O -1.086 -1.580 -1.021", "O 0.420 0.152 0.808", "Si -0.483 0.978 1.921", "H 1.944 -1.561 -2.004", "H 0.478 1.516 -2.065", "H -0.996 -2.368 -0.460", "H -0.630 2.396 1.510", "H 0.240 0.899 3.210", "H -1.827 0.366 2.054"], "the reactants' complex": ["O 1.228 -0.997 -0.857", "Ge -0.479 -1.029 -0.834", "O -1.280 -2.635 -0.739", "O -1.338 -0.424 -2.295", "O -1.181 -0.091 0.539", "Si -0.607 0.915 1.703", "O 2.345 1.388 -0.654", "H 1.913 0.480 -0.713", "H -0.903 -3.185 -0.035", "H -0.946 0.403 -2.619", "H 0.706 0.457 2.225", "H -1.589 0.932 2.816", "H -0.452 2.298 1.184", "H 2.582 1.489 0.279"], "saddle 1": ["O 0.102 1.028 1.848", "Ge 0.311 0.104 0.333", "O 2.007 -0.325 0.011", "O -0.841 -1.239 0.147", "O -0.123 1.314 -0.889", "Si -1.177 1.416 -2.152", "O 1.074 -2.131 1.671", "H 0.358 0.490 2.616", "H 2.084 -1.101 0.636", "H -0.390 -1.896 0.756", "H -0.928 0.334 -3.137", "H -2.580 1.318 -1.678", "H -0.965 2.733 -2.798", "H 1.068 -2.044 2.635"], "intermediate 1": ["O -0.417 1.612 1.421", "Ge 0.194 -0.030 0.912", "O 1.998 -0.302 0.913", "O -0.955 -1.337 0.373", "O 0.298 0.578 -0.895", "Si -0.437 0.105 -2.266", "O 0.056 -0.669 2.672", "H -0.446 2.181 0.636", "H 2.344 -0.036 0.047", "H -1.219 -1.868 1.140", "H 0.012 0.995 -3.373", "H -1.923 0.203 -2.197", "H -0.100 -1.292 -2.659", "H 0.595 -0.139 3.276"], "saddle 2": ["O -0.830 0.431 -1.661", "Ge -0.346 1.405 -0.247", "O -0.884 3.005 -0.834", "O 1.417 1.537 -0.002", "O 0.549 -0.799 0.892", "Si 0.510 -2.282 0.288", "O -1.286 1.083 1.236", "H -0.604 -0.509 -1.552", "H -0.721 3.709 -0.187", "H 1.614 0.656 0.397", "H 1.856 -2.926 0.158", "H -0.327 -3.242 1.078", "H -0.074 -2.308 -1.102", "H -0.874 0.238 1.537"], "the products' complex": ["O -0.552 -0.555 -1.448", "Ge 0.175 -1.712 -0.315", "O -1.041 -2.679 0.554", "O 1.221 -0.771 0.766", "O 0.527 1.521 -0.282", "Si -0.349 2.587 0.545", "O 1.044 -3.032 -1.132", "H -0.228 0.354 -1.128", "H -1.655 -2.121 1.058", "H 1.071 0.195 0.489", "H -1.498 1.958 1.276", "H 0.443 3.314 1.588", "H -0.955 3.649 -0.321", "H 1.798 -2.707 -1.650"]}, "run_times": ["search by a learned potential (OrbMol-v2) plus a model of solvation, 2 runs (12 to 14 atoms): 72 to 1,093 s each on 16 vCPUs (AMD EPYC).", "convergence of saddles, with the descents to their ends, by B3LYP-D4 in C-PCM water, in PySCF, 2 runs (14 atoms): 385 to 549 s each on 4 vCPUs (AMD EPYC, Intel Xeon).", "relaxation of the lowest candidates by B3LYP-D4 in C-PCM water, in PySCF, 8 runs (2 to 14 atoms): 13 to 419 s each on 4 vCPUs (AMD EPYC, Intel Xeon).", "vibrations by B3LYP-D4 in C-PCM water, in PySCF, 5 runs (14 atoms): 145 to 177 s each on 16 vCPUs (AMD EPYC).", "vibrations by B3LYP-D4 in C-PCM water, in PySCF, 5 runs (2 to 12 atoms): 4 to 275 s each on 4 vCPUs (AMD EPYC).", "search by a learned potential (OrbMol-v2) plus a model of solvation, 4 runs (2 to 9 atoms): 10 to 198 s each on 4 vCPUs (AMD EPYC, Intel Xeon).", "def2-TZVPD single points in PySCF, in four functionals in SMD water, and in ωB97M-V also in C-PCM and a vacuum, 10 runs (2 to 14 atoms): 11 to 295 s each on 4 vCPUs (AMD EPYC, Intel Xeon)."]}